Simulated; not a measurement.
{"formula": "Ca5VO6", "space_group": "C2/m", "property": "refractive index and optical absorption", "method": {"name": "r²SCAN+U by independent particles, moved to HSE06's gap, without excitons, local fields, phonons or spin–orbit coupling", "program": "dft", "known_error": "We have no test on magnets, and in our tests on 54 other crystals with direct gaps over 1.2 eV, it missed the refractive index measured below the gap by 3% on average."}, "notes": ["In a magnet one shift for all transitions is crude, and those within an ion's own shell, which colour many such crystals, are missing.", "The onsets share the error of HSE06's gap. In our tests on seven magnetic oxides of Ti or V, HSE06's gap was 0.9 to 2.2 eV wider than the measured one.", "The remaining notes are on the crystal's structure and ground state.", "In our tests on oxides, the gap in r²SCAN with a U missed measured ones by 0.5 eV on average, and was about as often too wide as too narrow.", "r²SCAN+U can choose the wrong magnetic order, or give one to a crystal that really has none."], "caution": "The crystal's structure or ground state is in some doubt; see the notes after the results.", "values": {"refractive_index_at_long_wavelengths": 1.92, "electronic_permittivity": 3.7, "refractive_index_at_589_nm": 1.97, "birefringence_at_long_wavelengths": 0.004, "birefringence_at_589_nm": 0.005, "abbe_number": 25, "onset_of_direct_absorption_at_1_per_μm_eV": 3.52, "onset_above_band_gap_eV": 0.3, "onset_of_direct_absorption_at_10_per_μm_eV": 4.59, "direct_absorption_at_589_nm_per_μm": 0, "efficiency_of_an_ideal_solar_cell_0.5_μm_thick_by_direct_absorption_percent": 1.1}, "structure": {"cell": {"a": 5.771, "b": 9.993, "c": 5.762, "beta": 109.48}, "sites": [["Ca", "2a", 0, 0, 0], ["Ca", "4g", 0, 0.3354, 0], ["Ca", "4h", 0, 0.167, 0.5], ["V", "2d", 0, 0.5, 0.5], ["O", "4i", 0.259, 0, 0.7425], ["O", "8j", 0.2426, 0.339, 0.7447]], "relaxed_in": "r²SCAN+U (U = 1 eV on V)", "starting_structure": "a calculated one from the Alexandria database"}, "ground_state": {"method": "r²SCAN+U", "program": "dft", "energy_above_hull_meV_per_atom": 28, "magnetic_order": "antiferromagnetic"}, "notes_on_the_results": {"notes": ["Every transition is moved up by 0.84 eV, which makes the least direct gap 3.25 eV, as in HSE06. The band gap in HSE06 is 3.22 eV, and without phonons nothing is absorbed between the two.", "The transition across r²SCAN+U's least direct gap is forbidden or nearly so: its Kane energy 2|p|²/m is under 0.01 eV. The first transition at that point whose mean Kane energy is 1 eV or more lies 2.69 eV higher.", "The polarisations' onsets lie close together: their spread, from where one reaches 1 per μm to where all do, is 0.02 eV.", "Up to 10 eV, the mean ε₂, smoothed, has peaks of 0.97 at 4.7 eV and 4.3 at 8.3 eV.", "The remaining notes are on the crystal's structure and ground state.", "The lowest calculated mixture of competing phases rests on the fitted energy of V, with which that metal's compounds are usually off by 0.1 eV for each of its atoms, and seldom by over 0.3. Alloys and other metal-rich compounds of V are left out in r²SCAN+U, and one of them might lower the mixture."]}, "run_times": {"this_property": ["HSE06 single point with band energies (24 atoms, 30 k-points, bands at 4 k-points, spin-polarised): 4.9 min on 16 vCPUs (AMD EPYC).", "r²SCAN+U single point with independent-particle optics, 2 runs (24 atoms, 147 k-points, spin-polarised): 38 s (1 k-point for the optics, 94 empty bands) and 24 min (129 empty bands) on 16 vCPUs (AMD EPYC).", "Together these used 7.8 vCPU-hours."]}}